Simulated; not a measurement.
{"formula": "C12H17N3O7", "space_group": "P-1", "property": "relaxed structure and formation energy", "method": {"name": "r²SCAN+rVV10", "program": "dft", "known_error": "On molecular and organic crystals with hydrogen in our tests, none with a Hubbard U, it put 14 formation energies 0.1 eV per atom below their measured enthalpies, and made volumes 5% too small, on average. Its competing phases and elements may have used any of our builds. Put on one zero, their energies agreed within 0.13 meV per atom in nine of ten, but about one magnetic run in fifty ended in another state."}, "notes": ["The hull is built from a list of measured and predicted phases of these elements, in the same method. Most of those were relaxed by a learned potential and then loosely by DFT, which in a few left the potential's cell as it was.", "The formation energy leaves out zero-point energy, which matters with so much hydrogen, and in our tests those of compounds rich in N–H bonds lay 0.06 to 0.19 eV per atom below their measured enthalpies.", "The cohesive energy is relative to free atoms, and not to free molecules.", "An organic compound can lie far above the hull and still keep, since its bonds change only over high barriers.", "The groups are judged by their atoms' distances, and leave out bonds to metals.", "A label such as C1 counts that element's sites, in the structure's order.", "The formation energy is relative to graphite, H₂ molecules, O₂ molecules and N₂ molecules.", "Our list of phases has no other structure of this formula, so none was compared.", "In a crystal of molecules, the gap in r²SCAN+rVV10 was typically 35 to 45% narrower than by G₀W₀ in our tests."], "values": {"formation_energy_eV_per_atom": -0.468, "energy_above_hull_meV_per_atom": 173, "cohesive_energy_eV_per_atom": 4.74, "band_gap_eV": 2.5, "gap_is_direct": false, "least_direct_gap_eV": 2.52, "density_g_per_cm3": 1.55, "volume_Å3_per_atom": 8.67, "magnetic_order": "none", "covalent_groups_of_non_metals_per_formula_unit": {"C12H13N3O5": 1, "H2O": 2}, "dimensions_of_bonding": 0, "is_polar": false, "nearest_neighbours_Å": {"H–O": 0.97, "H–N": 1.01, "C–H": 1.08, "C–O": 1.22, "C–N": 1.29, "C–C": 1.38}, "neighbours": {"C1": "2 H at 1.09 and 1.10 Å (107° apart), 1 N at 1.43 Å and 1 C at 1.52 Å (N–C–C 107°)", "C2 and C5": "2 O at 1.22 to 1.32 Å (122 to 125° apart) and 1 C at 1.47 to 1.52 Å", "C3": "1 O at 1.25 Å, 1 N at 1.33 Å and 1 C at 1.48 Å", "C4 and C11": "1 N at 1.29 to 1.38 Å and 2 C at 1.40 to 1.48 Å", "C6": "3 H (1 at 1.08, 1 at 1.09 and 1 at 1.10 Å) and 1 C at 1.48 Å", "C7, C8, C9 and C12": "1 H at 1.08 Å and 2 C at 1.38 to 1.40 Å (C–C–C 119 to 121°)", "C10": "3 C (1 at 1.40, 1 at 1.42 and 1 at 1.47 Å)", "H1, H5 and H9": "1 O at 0.97 to 0.98 Å, facing 1 O at 1.78 to 1.91 Å (O–H···O 148 to 172°)", "H2, H4, H10, H11, H12, H13, H14, H15 and H16": "1 C at 1.08 to 1.10 Å", "H3, H7 and H8": "1 O at 0.98 to 1.03 Å, facing 1 O at 1.53 to 1.74 Å (O–H···O 166 to 171°)", "H6": "1 N at 1.01 Å, with 1 N to the side at 2.11 Å (N–H···N 105°)", "H17": "1 N at 1.02 Å, facing 1 O at 1.82 Å (N–H···O 135°)", "O1, O3 and O7": "1 C at 1.22 to 1.25 Å", "O2 and O5": "2 H at 0.97 to 0.98 Å (106 to 108° apart)", "O4 and O6": "1 H at 1.01 to 1.03 Å and 1 C at 1.31 to 1.32 Å", "N1": "1 H at 1.01 Å and 2 C at 1.33 and 1.43 Å (C–N–C 127°)", "N2": "1 C at 1.29 Å and 1 N at 1.33 Å (C–N–N 118°)", "N3": "1 H at 1.02 Å, 1 N at 1.33 Å and 1 C at 1.38 Å (N–N–C 120°)"}, "lowest_mixture_of_other_formulas": [{"formula": "(NH4)2CO3·H2O", "space_group": "Pnma", "share_of_atoms": 0.654, "formation_energy_eV_per_atom": -0.855, "structure_is_from": "OQMD"}, {"formula": "C", "share_of_atoms": 0.269}, {"formula": "H2O", "space_group": "R-3", "share_of_atoms": 0.077, "formation_energy_eV_per_atom": -1.067, "structure_is_from": "the Materials Project"}], "energy_above_that_mixture_meV_per_atom": 173}, "structure": {"cell": {"a": 8.679, "b": 9.153, "c": 9.847, "alpha": 116.53, "beta": 102.61, "gamma": 91.26}, "sites": [["C", "2i", 0.017, 0.2691, 0.4828], ["C", "2i", 0.0502, 0.359, 0.6602], ["C", "2i", 0.1553, 0.9877, 0.7196], ["C", "2i", 0.2767, 0.1179, 0.7406], ["C", "2i", 0.3351, 0.5571, 0.3487], ["C", "2i", 0.3565, 0.2536, 0.898], ["C", "2i", 0.3641, 0.0778, 0.3374], ["C", "2i", 0.3984, 0.6969, 0.6394], ["C", "2i", 0.3987, 0.0696, 0.2039], ["C", "2i", 0.4293, 0.6856, 0.5017], ["C", "2i", 0.4499, 0.1993, 0.4861], ["C", "2i", 0.4814, 0.8185, 0.7853], ["H", "2i", -0.0022, 0.153, 0.1296], ["H", "2i", 0.0356, 0.6498, 0.5642], ["H", "2i", 0.0954, 0.1391, 0.008], ["H", "2i", 0.1294, 0.2446, 0.4491], ["H", "2i", 0.1064, 0.7107, 0.0136], ["H", "2i", 0.1301, 0.8917, 0.4877], ["H", "2i", 0.177, 0.5504, 0.8426], ["H", "2i", 0.174, 0.3683, 0.2485], ["H", "2i", 0.2175, 0.6181, 0.0892], ["H", "2i", 0.2723, -0.0102, 0.3285], ["H", "2i", 0.3073, 0.6081, 0.63], ["H", "2i", 0.315, 0.2446, 0.9905], ["H", "2i", 0.3342, 0.3733, 0.9038], ["H", "2i", 0.331, -0.0255, 0.0902], ["H", "2i", 0.4531, 0.8261, 0.8896], ["H", "2i", 0.4861, 0.2545, 0.923], ["H", "2i", 0.4836, 0.302, 0.7241], ["O", "2i", 0.0169, 0.6867, 0.2662], ["O", "2i", 0.0533, 0.218, 0.0935], ["O", "2i", 0.1203, 0.981, 0.8338], ["O", "2i", 0.1582, 0.4896, 0.7227], ["O", "2i", 0.2076, 0.6662, 0.0179], ["O", "2i", 0.2317, 0.4549, 0.3569], ["O", "2i", 0.3484, 0.5435, 0.2213], ["N", "2i", 0.0891, 0.8786, 0.5711], ["N", "2i", 0.3058, 0.1013, 0.6114], ["N", "2i", 0.4159, 0.2102, 0.6203]], "relaxed_in": "r²SCAN+rVV10", "before_relaxation": {"source": "a measured one from the Crystallography Open Database", "space_group": "P-1", "cell": {"a": 8.933, "b": 9.339, "c": 9.944, "alpha": 116.45, "beta": 100.76, "gamma": 92.76}, "sites": [["C", "2i", 0.0162, 0.2662, 0.4868], ["C", "2i", 0.047, 0.3546, 0.6612], ["C", "2i", 0.1534, 0.9838, 0.7126], ["C", "2i", 0.276, 0.1131, 0.7353], ["C", "2i", 0.3368, 0.5556, 0.3444], ["C", "2i", 0.3519, 0.242, 0.8936], ["C", "2i", 0.3747, 0.0858, 0.3421], ["C", "2i", 0.3921, 0.6891, 0.6314], ["C", "2i", 0.4123, 0.0813, 0.2117], ["C", "2i", 0.4267, 0.6812, 0.4972], ["C", "2i", 0.4545, 0.2044, 0.4893], ["C", "2i", 0.4702, 0.8071, 0.7759], ["H", "2i", 0.0031, 0.1625, 0.1207], ["H", "2i", 0.0256, 0.6636, 0.5572], ["H", "2i", 0.0893, 0.154, 0.02], ["H", "2i", 0.113, 0.2359, 0.454], ["H", "2i", 0.1243, 0.707, 0.0283], ["H", "2i", 0.1242, 0.8946, 0.4955], ["H", "2i", 0.1696, 0.5322, 0.817], ["H", "2i", 0.1922, 0.3804, 0.2638], ["H", "2i", 0.2224, 0.622, 0.077], ["H", "2i", 0.2947, 0.0083, 0.3319], ["H", "2i", 0.3131, 0.6117, 0.6232], ["H", "2i", 0.3163, 0.2186, 0.9701], ["H", "2i", 0.3254, 0.3469, 0.9051], ["H", "2i", 0.3572, 0.0011, 0.1124], ["H", "2i", 0.4439, 0.812, 0.866], ["H", "2i", 0.4639, 0.2454, 0.9097], ["H", "2i", 0.4656, 0.2888, 0.7126], ["O", "2i", 0.0173, 0.6908, 0.2649], ["O", "2i", 0.0558, 0.2186, 0.0946], ["O", "2i", 0.1133, 0.9783, 0.8236], ["O", "2i", 0.1508, 0.4846, 0.72], ["O", "2i", 0.2036, 0.6624, 0.0162], ["O", "2i", 0.2327, 0.4555, 0.3525], ["O", "2i", 0.3538, 0.5437, 0.2207], ["N", "2i", 0.0937, 0.8767, 0.5665], ["N", "2i", 0.3064, 0.1009, 0.6091], ["N", "2i", 0.417, 0.2117, 0.6211]]}}, "measured": ["Measured at 173 K: a = 8.933 Å, b = 9.339 Å, c = 9.944 Å, α = 116.45°, β = 100.76° and γ = 92.76° (Ma et al., Journal of natural products, 2011; COD 1501797). The relaxed volume is 6.2% smaller. In the measured cell, the relaxed fractional coordinates put every atom but H within 0.15 Å of its measured place, and every H within 0.31 Å. A measured place of H is often rough, above all where it was found with X-rays, which hardly see H and put it too near the atom that it is bonded to."], "notes_on_the_results": {"notes": ["DFT reaches this structure both by itself and after a learned potential has taken the relaxation's first steps. No distortion of lower symmetry was looked for, except any that an order of spins or orbitals brings, so the crystal may be unstable against one.", "Its volume ends 6% smaller than in the measured structure from which it began. The calculation leaves out thermal and zero-point expansion.", "The strongest bonds, judged by their lengths, form separate C₁₂H₁₃O₅N₃ and H₂O groups, and the shortest contact between those is H–O at 1.53 Å. Between atoms other than H it is O–O at 2.54 Å.", "No moments survive from a start with parallel spins.", "The band gap is indirect, from the zone-boundary point k = (0.5, −0.5, 0) to the zone-boundary point k = (0, 0, 0.5). The least direct gap lies at Γ. Here k is in the reciprocal axes of the conventional cell."]}, "run_times": {"relaxation_and_ground_state": ["The learned potential PET-MAD, first guess at the structure, which DFT may not use (78 atoms): 32 s on 4 vCPUs (Intel Xeon).", "r²SCAN+rVV10 single point, 2 runs (78 atoms, 18 k-points, spin-polarised): 35 to 62 s each on 16 vCPUs (Intel Xeon).", "r²SCAN+rVV10 relaxation, 5 runs (78 atoms): from 8 s (18 k-points, 2 steps) to 54 s (18 k-points, 17 steps) on 16 vCPUs, summing to 2.4 min.", "r²SCAN+rVV10 single point with band energies, 2 runs (78 atoms, 18 k-points): 36 s (bands at 36 k-points) and 62 s (bands at 76 k-points) on 16 vCPUs (Intel Xeon).", "Together these used 93 vCPU-minutes."]}}